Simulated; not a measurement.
{"formula": "CaGa2Se4", "space_group": "I422", "property": "Bader charges", "method": {"name": "r²SCAN+rVV10, with Bader's analysis of the density", "program": "our DFT code", "known_error": "In our tests on over 100 crystals, our DFT code's and VASP's mean charges of an element differed by 0.01 e in the median, and by about 0.3 e at most, in perchlorates, where our DFT code's match a calculation with all the electrons."}, "notes": ["A Bader charge is not an oxidation state: in a salt it's usually smaller, and in an alloy it also counts how the atoms share the space.", "Our own script averages the atoms' charges, and gives any maximum of the density on a bond between two like atoms of a non-metal or metalloid to those atoms.", "The remaining notes are on the crystal's structure and ground state.", "The gap in r²SCAN+rVV10 is typically 20 to 30% too narrow, by our tests."], "structure": {"cell": {"a": 7.487, "c": 6.196}, "sites": [["Ca", "2a", 0, 0, 0], ["Ga", "4c", 0, 0.5, 0], ["Se", "8j", 0.1749, 0.6749, 0.25]], "relaxed_in": "r²SCAN+rVV10", "starting_structure": "a calculated one from the Alexandria database"}, "values": {"mean_charges_e": {"Ca": 1.56, "Ga": 1.07, "Se": -0.92}, "mean_basin_volumes_Å3": {"Ca": 15.1, "Ga": 13.2, "Se": 32.8}}, "ground_state": {"method": "r²SCAN+rVV10", "program": "our DFT code", "energy_above_hull_meV_per_atom": 34, "magnetic_order": "none"}, "notes_on_the_results": {"notes": ["The remaining notes are on the crystal's structure and ground state.", "The crystal lies 34 meV per atom above another structure of this formula, a measured one (COD 1537523) in space group Fddd."]}, "run_times": {"this_property": ["Our DFT code, r²SCAN+rVV10 single point with Bader charges (7 atoms, 6×6×6 k-mesh): 17 s on 4 vCPUs (AMD EPYC)."]}}